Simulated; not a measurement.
{"material": "amorphous Sc₀.₈Al₀.₂O₁.₅ on Si", "family": "amorphous insulators on silicon, germanium and other cubic channels", "design": {"channel": "Si", "host": "Sc", "guest": "Al", "share": 0.2, "nitrogen": 0}, "what": "one cell of amorphous Sc₀.₈Al₀.₂O₁.₅", "formula": "Al9Sc35O66", "method": "Quenched from the melt with the learned potential PET-MAD, which also gave the vibrations, and relaxed with its cell in r²SCAN (our DFT code). The gap with vibrations is from one snapshot, so its difference from the gap at rest is noisy. A gap is at Γ. It passes over one filled level for every 20 anions, and up to as many empty ones that are spread over fewer than ten atoms. Our DFT code is version 0.2.0, and VASP is version 6.6.1, in our patched build r10. PET-MAD gives forces in two ways, as the gradient of its energy and by a quicker direct prediction, which needn't agree with it. This cell was quenched with the gradient, and the glasses in the method's own check against measurements with the direct forces. The optical permittivity is from r²SCAN in VASP.", "check_against_measurements": {"summary": "This method failed its check, against internal photoemission from one group on 12 channels and photoemission from seven groups on silicon. Between channels, a change in the insulator's conduction edge over the channel's valence edge was 0.68 eV off (root mean square), where 0.5 was allowed and predicting no change gives 0.70. A change of insulator was 0.69 eV off for electrons, against 0.64, and 0.87 for holes, against 0.92. Without silica, both were about twice as far off as predicting no change. Against internal photoemission, the conduction edges of insulators other than silica lay 0.5 eV too low on silicon, on average, and 0.5 eV too high on germanium. Barriers for holes were 0.7 eV too high on average, and Al₂O₃'s and HfO₂'s on silicon 0.9 to 2.3 eV too high. Nine of the alloy channels weren't compared, SiGe among them. The channel's gap, which the barrier for electrons subtracts, is unchecked, as are the density, the permittivity and the bonds.", "properties": {}}, "caveats": ["By our own rule, a cell is partly crystallised if its cations' strongest Bragg peak is over half a perfect crystal's. Glassy ones have 0.15 to 0.4 of it, and some lie between.", "The hybrid's gaps of these glasses can miss those of real films by about 2 eV either way. Silica's is 9.9 eV against a measured 8.9 (Afanas'ev and Stesmans, 2000)."], "quench_ps": 13.8, "partly_crystallised": false, "density_g_cm3": 3.652, "optical_permittivity_zz": 4.016, "gap_ev": {"r2scan": 4.402, "hse06": 5.573, "dielectric_dependent_pbe0": 6.319, "dielectric_dependent_pbe0_with_vibrations": 5.798}, "cations": {"Al": {"anions_around": 4.889, "median_bond_angstrom": 1.854}, "Sc": {"anions_around": 5.914, "median_bond_angstrom": 2.111}}, "largest_force_left_ev_angstrom": 0.034, "structure_from_learned_potential": {"lattice_angstrom": [[10.944, 0.0, 0.0], [0.0, 10.944, 0.0], [0.0, 0.0, 10.944]], "sites_fractional": [["Al", 0.4226, 0.9072, 0.4836], ["O", 0.3667, 0.4347, 0.7978], ["O", 0.6723, 0.1314, 0.3511], ["Al", 0.6978, 0.8997, 0.0811], ["O", 0.6983, 0.5057, 0.9175], ["O", 0.6933, 0.5904, 0.4506], ["O", 0.0296, 0.3493, 0.9062], ["Sc", 0.4486, 0.203, 0.4527], ["O", 0.3258, 0.7928, 0.8425], ["O", 0.6159, 0.9027, 0.2237], ["O", 0.0242, 0.787, 0.8783], ["O", 0.0883, 0.3559, 0.6564], ["O", 0.9974, 0.1584, 0.5533], ["O", 0.8142, 0.3268, 0.3622], ["Sc", 0.3552, 0.6097, 0.8755], ["Al", 0.2897, 0.7914, 0.6669], ["Sc", 0.8927, 0.7386, 0.9942], ["O", 0.4846, 0.2264, 0.6517], ["Al", 0.3779, 0.0911, 0.6908], ["Sc", 0.9367, 0.2581, 0.7079], ["O", 0.1679, 0.0014, 0.0262], ["Al", 0.339, 0.6147, 0.159], ["Sc", 0.2735, 0.1, 0.162], ["O", 0.1427, 0.0267, 0.2662], ["Sc", 0.6669, 0.9541, 0.3972], ["O", 0.8796, 0.4862, 0.5699], ["O", 0.7835, 0.7953, 0.3707], ["O", 0.5276, 0.3064, 0.1995], ["O", 0.9131, 0.7728, 0.5921], ["Sc", 0.5443, 0.6426, 0.5571], ["Sc", 0.6291, 0.7024, 0.3013], ["O", 0.7592, 0.2418, 0.5999], ["O", 0.3607, 0.6383, 0.647], ["O", 0.8172, 0.697, 0.8144], ["Sc", 0.1707, 0.825, 0.9688], ["Sc", 0.9319, 0.9014, 0.4421], ["O", 0.2334, 0.4355, 0.4509], ["Sc", 0.0413, 0.4332, 0.4963], ["O", 0.9965, 0.1038, 0.7974], ["O", 0.8992, 0.0319, 0.3147], ["O", 0.5073, 0.047, 0.7903], ["Sc", 0.6508, 0.0994, 0.6577], ["Al", 0.6738, 0.6156, 0.7929], ["O", 0.4197, 0.0171, 0.0972], ["O", 0.8146, 0.3398, 0.1163], ["Al", 0.5047, 0.4484, 0.3065], ["Sc", 0.9448, 0.3838, 0.236], ["Sc", 0.5053, 0.8507, 0.8135], ["Sc", 0.7858, 0.8498, 0.6998], ["O", 0.8016, 0.2604, 0.8445], ["Sc", 0.1114, 0.4893, 0.986], ["O", 0.1238, 0.4489, 0.176], ["O", 0.2979, 0.2229, 0.3153], ["Sc", 0.2242, 0.4702, 0.6812], ["Sc", 0.8706, 0.6465, 0.4561], ["Sc", 0.8403, 0.095, 0.9278], ["O", 0.976, 0.1405, 0.0472], ["Sc", 0.2829, 0.6138, 0.4522], ["O", 0.7245, 0.732, 0.0967], ["O", 0.3935, 0.9164, 0.651], ["O", 0.7785, 0.988, 0.5452], ["O", 0.5471, 0.8066, 0.4475], ["O", 0.1033, 0.9652, 0.4865], ["O", 0.5834, 0.8995, 0.9675], ["O", 0.4248, 0.5279, 0.0306], ["O", 0.5168, 0.2697, 0.934], ["O", 0.2919, 0.121, 0.545], ["O", 0.371, 0.941, 0.3237], ["O", 0.1408, 0.8441, 0.6916], ["O", 0.161, 0.5728, 0.8179], ["O", 0.9604, 0.5378, 0.3345], ["O", 0.748, 0.0044, 0.786], ["Sc", 0.1142, 0.0299, 0.669], ["O", 0.4546, 0.7338, 0.1656], ["Sc", 0.9951, 0.9912, 0.1478], ["Sc", 0.6012, 0.6037, 0.0449], ["Sc", 0.4133, 0.347, 0.0638], ["O", 0.2428, 0.1036, 0.7824], ["O", 0.85, 0.9248, 0.031], ["Sc", 0.1471, 0.1394, 0.4223], ["Sc", 0.7186, 0.4105, 0.5135], ["O", 0.5448, 0.3595, 0.4383], ["O", 0.4578, 0.5854, 0.4037], ["O", 0.6093, 0.5378, 0.2173], ["O", 0.2588, 0.2457, 0.0477], ["O", 0.2362, 0.6775, 0.2799], ["O", 0.2919, 0.7989, 0.4936], ["O", 0.6204, 0.5048, 0.6778], ["Sc", 0.033, 0.6952, 0.7171], ["Sc", 0.1247, 0.1664, 0.9303], ["O", 0.6914, 0.0976, 0.0638], ["O", 0.5275, 0.0385, 0.5072], ["Sc", 0.8454, 0.3994, 0.9537], ["O", 0.5365, 0.6681, 0.8733], ["Sc", 0.5346, 0.0857, 0.9686], ["O", 0.2294, 0.6487, 0.0379], ["Sc", 0.8407, 0.163, 0.441], ["Sc", 0.0626, 0.6467, 0.2161], ["Sc", 0.526, 0.3598, 0.7743], ["Al", 0.4577, 0.8935, 0.1941], ["O", 0.3523, 0.4592, 0.233], ["O", 0.6266, 0.7622, 0.6864], ["O", 0.0413, 0.8019, 0.1165], ["O", 0.0694, 0.299, 0.3496], ["Al", 0.2209, 0.3727, 0.296], ["O", 0.0274, 0.7672, 0.3602], ["O", 0.9548, 0.563, 0.043], ["Sc", 0.6904, 0.2304, 0.2018], ["Sc", 0.1884, 0.8623, 0.3543], ["O", 0.1188, 0.5959, 0.5733]]}, "structure_after_r2scan": {"lattice_angstrom": [[11.097, -0.086, 0.012], [-0.086, 10.846, -0.166], [0.012, -0.166, 10.853]], "sites_fractional": [["Al", 0.4227, 0.9076, 0.4812], ["O", 0.3658, 0.4342, 0.7863], ["O", 0.686, 0.128, 0.3506], ["Al", 0.6978, 0.902, 0.083], ["O", 0.6835, 0.4985, 0.9107], ["O", 0.6928, 0.5923, 0.4452], ["O", 0.0227, 0.3467, 0.8983], ["Sc", 0.4446, 0.2052, 0.4611], ["O", 0.3259, 0.7934, 0.8425], ["O", 0.6136, 0.9029, 0.2245], ["O", 0.0175, 0.7791, 0.8753], ["O", 0.0825, 0.3613, 0.6498], ["O", 0.9993, 0.1525, 0.5587], ["O", 0.8186, 0.3286, 0.361], ["Sc", 0.3506, 0.6082, 0.8709], ["Al", 0.2915, 0.7927, 0.6665], ["Sc", 0.8892, 0.7376, 0.9961], ["O", 0.4903, 0.2278, 0.6562], ["Al", 0.3831, 0.0929, 0.6964], ["Sc", 0.9447, 0.2549, 0.7173], ["O", 0.167, 0.9975, 0.0266], ["Al", 0.3347, 0.612, 0.1551], ["Sc", 0.2774, 0.0948, 0.1661], ["O", 0.1474, 0.0222, 0.2685], ["Sc", 0.666, 0.9546, 0.4018], ["O", 0.8806, 0.5026, 0.5663], ["O", 0.7827, 0.8008, 0.3705], ["O", 0.5232, 0.2997, 0.2], ["O", 0.9134, 0.7775, 0.5947], ["Sc", 0.5451, 0.6428, 0.5549], ["Sc", 0.6305, 0.7028, 0.2982], ["O", 0.7653, 0.2494, 0.6017], ["O", 0.3616, 0.6401, 0.6431], ["O", 0.8048, 0.699, 0.8217], ["Sc", 0.1663, 0.8201, 0.9623], ["Sc", 0.9336, 0.9067, 0.448], ["O", 0.2326, 0.4341, 0.4512], ["Sc", 0.0371, 0.44, 0.4918], ["O", 0.0019, 0.0992, 0.8034], ["O", 0.9138, 0.0352, 0.3206], ["O", 0.5126, 0.0476, 0.792], ["Sc", 0.6602, 0.1054, 0.6653], ["Al", 0.6671, 0.6168, 0.792], ["O", 0.4218, 0.0147, 0.096], ["O", 0.813, 0.3381, 0.1126], ["Al", 0.5023, 0.4458, 0.3056], ["Sc", 0.9491, 0.3754, 0.2292], ["Sc", 0.5043, 0.8509, 0.8126], ["Sc", 0.7865, 0.8499, 0.7076], ["O", 0.8012, 0.256, 0.8466], ["Sc", 0.1063, 0.4888, 0.9779], ["O", 0.123, 0.4457, 0.1711], ["O", 0.2968, 0.2224, 0.3195], ["Sc", 0.2264, 0.4672, 0.6693], ["Sc", 0.8689, 0.6514, 0.4488], ["Sc", 0.8431, 0.0989, 0.9384], ["O", 0.9814, 0.1436, 0.0583], ["Sc", 0.2862, 0.6136, 0.4474], ["O", 0.7199, 0.7311, 0.0978], ["O", 0.3943, 0.9196, 0.6506], ["O", 0.7772, 0.9926, 0.5496], ["O", 0.5454, 0.8062, 0.4464], ["O", 0.108, 0.9637, 0.4904], ["O", 0.5874, 0.899, 0.9667], ["O", 0.4169, 0.5246, 0.0252], ["O", 0.5137, 0.2694, 0.9339], ["O", 0.2923, 0.1254, 0.5516], ["O", 0.3702, 0.9393, 0.3219], ["O", 0.1456, 0.8441, 0.6977], ["O", 0.1619, 0.5711, 0.8119], ["O", 0.9608, 0.5361, 0.3289], ["O", 0.751, 0.0088, 0.7925], ["Sc", 0.1215, 0.0298, 0.6728], ["O", 0.4524, 0.7303, 0.1609], ["Sc", 0.9987, 0.9893, 0.1521], ["Sc", 0.5913, 0.6053, 0.0425], ["Sc", 0.4108, 0.3442, 0.0657], ["O", 0.2488, 0.1052, 0.7888], ["O", 0.8501, 0.9251, 0.0359], ["Sc", 0.1465, 0.1396, 0.4259], ["Sc", 0.7204, 0.4146, 0.5149], ["O", 0.5481, 0.3593, 0.4363], ["O", 0.458, 0.5833, 0.4018], ["O", 0.603, 0.5344, 0.2115], ["O", 0.2578, 0.242, 0.0554], ["O", 0.2339, 0.676, 0.2775], ["O", 0.2919, 0.7992, 0.4928], ["O", 0.6203, 0.5063, 0.6714], ["Sc", 0.0357, 0.6936, 0.7084], ["Sc", 0.128, 0.1604, 0.9379], ["O", 0.6943, 0.0981, 0.0695], ["O", 0.526, 0.0423, 0.5031], ["Sc", 0.8371, 0.405, 0.9527], ["O", 0.5305, 0.6662, 0.87], ["Sc", 0.5403, 0.087, 0.9723], ["O", 0.2255, 0.6469, 0.0355], ["Sc", 0.8453, 0.1665, 0.4432], ["Sc", 0.0618, 0.6444, 0.2128], ["Sc", 0.5275, 0.3671, 0.7806], ["Al", 0.4583, 0.892, 0.1921], ["O", 0.3498, 0.4576, 0.232], ["O", 0.6261, 0.7647, 0.6868], ["O", 0.0398, 0.7991, 0.1137], ["O", 0.0693, 0.2964, 0.3482], ["Al", 0.2192, 0.369, 0.293], ["O", 0.0234, 0.769, 0.3583], ["O", 0.951, 0.5599, 0.0383], ["Sc", 0.6901, 0.2371, 0.2102], ["Sc", 0.1874, 0.8601, 0.356], ["O", 0.1232, 0.5996, 0.567]]}, "run_times": ["r²SCAN and HSE06 on the channel's crystal in our DFT code (8 atoms): 26 s on 16 vCPUs (Intel Xeon).", "melt and quench of the insulator on the channel with PET-MAD, 10 runs (229 atoms): 603 to 1,257 s each on 16 vCPUs (AMD EPYC, Intel Xeon).", "r²SCAN relaxation of the stack in our DFT code, 10 runs (229 atoms): 97 to 356 s each on 16 vCPUs (AMD EPYC, Intel Xeon).", "melt, quench and vibrations of the glass with PET-MAD, on its energy's gradient, 6 runs (110 atoms): 2,398 to 2,670 s each on 4 vCPUs (Intel Xeon).", "r²SCAN relaxation of the glass in our DFT code, 6 runs (110 atoms): 68 to 309 s each on 16 vCPUs (AMD EPYC, Intel Xeon).", "levels of the glass in our DFT code, once with HSE06 and twice with dielectric-dependent PBE0, 6 runs (110 atoms): 219 to 771 s each on 16 vCPUs (AMD EPYC, Intel Xeon)."]}